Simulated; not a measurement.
{"formula": "Cu2HgO4", "space_group": "I4_1/a", "property": "point defect", "of": {"defect": "Gd on Hg's site"}, "method": {"name": "DD-RSH-CAM supercell at one k-point, with the atoms held where r²SCAN left them after a search in PBEsol, and corrected for its size, with the 4f electrons of Gd held in the core, as many as Gd³⁺ has", "program": "VASP 6.6.1, with our DFT code for the band gap and the permittivities, and pydefect 0.10.1 for the correction", "known_error": "This sort of defect wasn't checked systematically, but donors' levels deeper than 0.1 eV were 0.4 eV from measured ones on average, and anion vacancies' 0.2 eV; any level at which the 4f shell of Gd gains or loses an electron is missing, and so is any charge that needs one."}, "notes": ["Those differ slightly, which adds to the error of any difference between the runs, and can by itself fail a check."], "caution": "Some of these results are doubtful; see the notes after them.", "values": {"host_band_gap_eV": 2.23, "stable_charges": null, "transition_levels": null}, "structure": {"origin_choice": 2, "cell": {"a": 5.762, "c": 9.348}, "sites": [["Cu", "8c", 0, 0, 0], ["Hg", "4b", 0, 0.25, 0.625], ["O", "16f", 0.1367, 0.0211, 0.824]], "relaxed_in": "r²SCAN", "starting_structure": "a calculated one, made by putting other elements into a structure from the Materials Project or the Crystallography Open Database and relaxing it with the learned potential PET-OMat"}, "ground_state": {"method": "r²SCAN", "program": "our DFT code", "energy_above_hull_meV_per_atom": 0, "magnetic_order": "none"}, "notes_on_the_results": {"notes": ["Charges from +1 to −1 were calculated, in a supercell of 84 atoms whose images lie 10.2 Å apart. There, at one mean-value k-point, away from Γ, VASP relaxed ten defect structures with PBEsol, and then, with r²SCAN, the best at each charge that the defect held. A relaxation stops, often at its first step in the second functional, once it is predicted to gain under 4 meV more in the first or 8 meV in the second, and that gain is counted. One that runs out of steps may have up to 50 meV left. The size correction (after Kumagai and Oba) uses a static permittivity of 14.0 to 18.8 by axis, from our DFT code's perturbation theory with r²SCAN. That functional gives this crystal a direct gap of only 0.51 eV, so the permittivity is a rough one, from a coarse k-mesh that avoids the points of high symmetry.", "VASP then ran DD-RSH-CAM on two of the defect's structures and on the perfect cell, with the atoms held. Those are the states that were stable in r²SCAN or might become so, and the hybrid hasn't tested any other charge. The valence-band top is the perfect cell's highest level, moved by r²SCAN's step from its k-point to the true top, and the gap of 2.2 eV is DD-RSH-CAM's by our DFT code. These values leave out spin–orbit coupling, which narrows the ground state's gap by 0.02 eV. DD-RSH-CAM's share of exact exchange falls from 100% at short range to 9% at long range, which is the inverse of the crystal's electronic permittivity, and is half way between at 0.3 Å. In our tests DD-RSH-CAM gives Cu₂O its measured gap, but makes those of CuCl, CuBr and CuI 0.5 to 0.8 eV too wide.", "The defect seems to be neutral at every Fermi level, with no level found in the gap. No positive state was found to be stable in the gap. No negative state was found to be stable in the gap.", "Counting from the valence-band top, the study from r²SCAN's energies, in HSE06's gap of 1.6 eV, has (+1/0) not settled.", "At a charge of 0, with one unpaired electron, it has 8 O at 2.35 to 2.43 Å, where Hg had 8 O at 2.41 to 2.52 Å.", "At a charge of 0, DD-RSH-CAM leaves a force of 0.9 eV/Å, net of any in the perfect cell, on an atom, so that state might gain up to some tenths of an eV by relaxing.", "At a charge of 0 the host's own atoms have taken moments in the hybrid, which the runs without spin lack. That can make it far too stable, so these levels and energies can't be trusted. The 4f electrons of Gd are held in the core, so any band edge, level or trapping that they would bring is left out. At a charge of −1 the extra electrons spread widely from each of the search's usual starting structures that settled in PBEsol, whose conduction band lies too low. So four distorted starting structures were relaxed again at a k-point where that band lies 0.16 eV higher. None gave a settled structure with those electrons localised in the gap. A DX centre isn't ruled out.", "In our runs such a defect very seldom keeps an odd electron at every Fermi level, so another stable charge and its level may well have been missed. Only the nearest neighbours are listed, so longer bonds may be left out.", "The remaining notes are on the crystal's structure and ground state.", "Learned potentials relaxed some other structures of this formula and put them higher, and DFT didn't calculate them, so one may still be lower.", "In r²SCAN, a gap as narrow as this crystal's is often half the real one, or less."]}, "run_times": {"this_property": ["Our DFT code, r²SCAN DFPT permittivity and Born charges with their ground state (14 atoms, 245 k-points, further k-points of its own for the field's response): 26 s on 16 vCPUs (AMD EPYC).", "Our DFT code, RPA@r²SCAN dielectric matrix at one q-point with its ground state (14 atoms, 4 k-points, 647 empty bands, 150 eV screening cutoff): 15 s on 16 vCPUs (Intel Xeon).", "Our DFT code, DD-RSH-CAM single point (14 atoms, 5×5×5 k-mesh): 85 s on 16 vCPUs (Intel Xeon).", "Our DFT code, DD-RSH-CAM's screened stand-in single point with band energies (14 atoms, 5×5×5 k-mesh, bands at 1 k-point): 2.3 min on 16 vCPUs (Intel Xeon).", "Our DFT code, r²SCAN single point (14 atoms, 4×4×4 k-mesh): 6 s on 4 vCPUs (Intel Xeon).", "Our DFT code, HSE06 single point with band energies (14 atoms, 5×5×5 k-mesh, bands at 1 k-point): 1.8 min on 16 vCPUs (Intel Xeon).", "Our DFT code, r²SCAN single point with band energies (14 atoms, 5×5×5 k-mesh, bands at 4 k-points): 6 s on 4 vCPUs (Intel Xeon).", "Our DFT code, r²SCAN DFPT permittivity and Born charges with their ground state (14 atoms, 4×4×4 k-mesh): 4.7 min on 16 vCPUs (Intel Xeon).", "Our DFT code, r²SCAN DFPT Γ-point phonons with their ground state (14 atoms, 4×4×4 k-mesh): 16 min on 16 vCPUs (Intel Xeon).", "pydefect, finite-size charge corrections, 10 runs: 2 to 3 s each on 4 vCPUs, summing to 21 s.", "Its runs, timed or not, include those on the perfect crystal, and the semilocal search for the defect's structures."]}}